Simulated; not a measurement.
{"material": "amorphous Hf₅₄Bi₂₈Si₁₈ oxide", "nominal_atomic_percent": {"Bi": 9.79, "Hf": 18.88, "O": 65.03, "Si": 6.29}, "how_its_cells_were_made": "The learned potential PET-MAD-S 1.6 cooled 6 melts of about 101 atoms (starting temperature 4400 to 4500 K) at 97 to 99 K/ps, with its pressure corrected to DFT's, to 45% of their starting temperature, and then to 300 K in a few ps. VASP, in r²SCAN+rVV10 without spin, then relaxed each glass's atoms and volume at 0 K. Springs kept the hot anions from pairing. So fast a quench leaves more disorder than a real glass has, and the composition may really crystallise or unmix.", "cell": "Number 6 of 6. One cell's values scatter about the glass's.", "atoms_in_the_cell": {"Bi": 10, "Hf": 19, "O": 67, "Si": 7}, "structure": {"method": "A learned potential's quench, last relaxed in r²SCAN+rVV10 by our DFT code.", "cubic_cell_side_angstrom": 11.157, "positions_angstrom": {"Bi": [[7.25, 0.92, 5.17], [2.11, 7.33, 9.08], [6.08, 6.0, 3.23], [2.87, 5.1, 0.96], [8.39, 5.88, 0.36], [9.86, 5.19, 8.34], [11.04, 0.01, 0.84], [3.68, 3.7, 4.48], [7.4, 9.48, 2.49], [10.13, 2.26, 6.28]], "Hf": [[10.43, 9.95, 4.01], [4.71, 0.98, 2.68], [5.26, 9.08, 5.22], [2.18, 3.96, 8.11], [6.9, 3.17, 8.59], [8.43, 3.27, 2.83], [1.94, 0.52, 4.33], [0.16, 7.76, 1.05], [5.4, 5.71, 9.26], [8.77, 7.76, 5.71], [4.92, 8.27, 0.36], [4.22, 1.12, 6.78], [8.42, 0.27, 8.93], [5.84, 3.17, 0.85], [0.91, 9.9, 6.61], [9.53, 2.69, 10.81], [5.44, 0.06, 10.28], [11.0, 6.02, 3.64], [0.53, 2.97, 2.74]], "O": [[0.18, 2.04, 10.3], [6.28, 7.67, 1.77], [3.11, 2.9, 6.78], [7.66, 6.06, 5.64], [4.26, 6.53, 10.81], [8.79, 2.27, 4.52], [5.86, 4.9, 7.39], [5.9, 2.09, 7.26], [3.71, 8.25, 4.26], [2.56, 3.09, 9.84], [10.44, 9.47, 1.98], [6.75, 2.12, 2.53], [0.42, 9.23, 10.72], [5.66, 5.02, 1.39], [1.31, 7.57, 2.78], [5.46, 3.79, 10.04], [3.43, 8.56, 1.63], [3.56, 6.19, 2.68], [7.51, 5.17, 9.37], [1.49, 5.84, 4.95], [9.13, 0.59, 10.91], [3.47, 5.48, 8.58], [7.85, 3.5, 0.61], [4.88, 1.28, 0.62], [1.23, 4.82, 2.43], [0.18, 3.56, 7.98], [8.61, 0.74, 6.95], [7.06, 8.46, 4.58], [5.73, 10.46, 3.42], [10.45, 6.44, 5.96], [6.13, 9.96, 0.45], [1.48, 6.6, 11.1], [1.59, 8.0, 6.61], [4.24, 3.04, 2.44], [6.12, 7.7, 9.54], [6.78, 1.41, 9.78], [11.02, 7.58, 8.75], [1.71, 10.05, 8.51], [7.99, 5.21, 2.76], [8.84, 2.43, 8.93], [1.71, 2.48, 1.15], [3.84, 9.64, 10.2], [9.75, 9.96, 8.94], [6.75, 10.14, 8.81], [3.94, 0.47, 8.75], [0.12, 0.53, 5.8], [6.16, 4.04, 4.86], [5.45, 8.32, 7.08], [0.19, 0.67, 3.12], [8.01, 8.15, 7.57], [8.08, 3.82, 6.91], [10.18, 9.27, 6.02], [9.5, 7.87, 10.85], [9.98, 4.7, 10.47], [1.2, 5.78, 7.67], [9.97, 2.52, 1.68], [2.99, 0.13, 2.72], [10.3, 4.15, 3.75], [2.64, 11.07, 6.19], [8.57, 10.72, 4.08], [9.79, 7.86, 3.89], [10.24, 6.28, 1.71], [1.73, 2.59, 4.3], [2.2, 0.51, 10.62], [5.43, 10.79, 6.14], [1.2, 9.75, 4.54], [4.2, 1.59, 4.67]], "Si": [[1.72, 2.08, 10.76], [0.92, 6.57, 6.26], [10.35, 8.69, 9.71], [2.79, 10.68, 9.47], [6.6, 8.57, 8.22], [6.92, 4.72, 6.14], [2.96, 7.71, 2.93]]}}, "density": {"method": "The volume that VASP's r²SCAN+rVV10 gave after the learned potential's quench.", "known_error": "It was 4% from the measured density (root mean square) in 45 oxide glasses and dense films.", "g_per_cm3": 8.07}, "thermal_conductivity": {"method": "Calculated by the harmonic theory of Allen and Feldman, in r²SCAN+rVV10 without spin, by our plane-wave PAW DFT code. That relaxed the cell's atoms again at its volume, to 0.003 eV/Å, and found its force constants by perturbation theory, at 500 eV and Γ. They were interpolated to 4×4×4 wavevectors, with the long-ranged forces of the Born charges. A mode's diffusivity sums its couplings to the others by the heat flux, and we gave that sum's delta function a Gaussian's standard deviation of 1 meV, which is four spacings of the lower half of the modes. The modes have Bose–Einstein statistics, and the structure is frozen at every temperature. Anharmonicity, the long free paths of sound waves, any electrons' heat and a film's interfaces are left out.", "known_error": "It usually reads low, and it failed its check on films. For about 55 bulk oxide glasses at room temperature, it gave a median 0.8 of the measured value, and 0.65 to 1.1 for eight in ten. About a quarter of those were measured as diffusivities, which we multiplied by our own heat capacities. For 19 oxide and nitride films the median was 0.8 too, but that range was 0.5 to 1.6, and it predicted the changes between one laboratory's films no better than assuming none. In–Zn and In–Ga–Zn oxides read 0.45 to 0.75, and no oxide of Hf or Zr could be checked. Other temperatures are nearly unchecked, and the cold values can be much lower still, as Si₃N₄'s was at 100 K.", "at_300_k_w_per_m_k": 0.652, "along_x_y_and_z_at_300_k_w_per_m_k": [0.629, 0.652, 0.675], "by_temperature_w_per_m_k": {"100 K": 0.334, "150 K": 0.453, "200 K": 0.542, "250 K": 0.606, "300 K": 0.652, "400 K": 0.71, "500 K": 0.742, "600 K": 0.761}}, "dielectric_response": {"method": "Perturbation theory in r²SCAN+rVV10 by our DFT code, on a shifted 2×2×2 mesh, with the ions' part from the harmonic modes at Γ. One soft mode can dominate that part in a cell.", "known_error": "These weren't themselves checked against measurements. In 356 oxide cells both constants were a median 2% above those of a method in VASP, whose static constant erred by about 25% against measured oxides. That one was 1.6 to 1.8 times too high for five of nine films with much La or Zr, and only 0.4 to 0.6 of the four highest measured constants, those of Nb₂O₅, SrTa₂O₆, LaLuO₃ and a bismuth borate.", "electronic_dielectric_constant": 4.3, "static_dielectric_constant": 23.4, "mean_born_charges_e": {"Bi": 4.28, "Hf": 4.97, "O": -2.43, "Si": 3.62}}, "run_times": ["r²SCAN+rVV10 relaxation, perturbation theory with a field and Allen–Feldman sums in our DFT code (103 atoms): 896 s on 16 vCPUs (AMD EPYC)."]}